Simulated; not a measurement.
{"formula": "Al2GeO4F2", "space_group": "Pnma", "property": "infrared spectrum", "method": {"name": "r²SCAN, from the harmonic vibrations at Γ and the Born charges", "program": "dft", "known_error": "In our tests of r²SCAN on 200 measured infrared and Raman lines of 41 crystals, half of the frequencies were within 1.6% and nine in ten within 7%, soft ones worst, but no intensity was compared with a measurement."}, "notes": ["By symmetry, the optical modes are 15Ag + 12B1g + 15B2g + 12B3g, seen in Raman spectra alone; 14B1u + 11B2u + 14B3u, seen in infrared spectra alone; and 12Au, seen in neither.", "Only a few kinds of bond are examined in naming a mode's motion, so it may also stretch others.", "The lines are at their harmonic, transverse frequencies. Stability away from Γ wasn't calculated. Intensities are areas, averaged over directions and for a mole of the formula as it's written. A relative one has the largest as 100, and is null where symmetry forbids the line. Brackets give the direction of the field that is absorbed. Only the main shares of the kinetic energy are given.", "The remaining notes are on the crystal's structure and ground state.", "The gap in r²SCAN is typically 20 to 30% too narrow, by our tests."], "caution": "Some of these results are doubtful; see the notes after them.", "structure": {"cell": {"a": 8.988, "b": 8.529, "c": 4.758}, "sites": [["Al", "8d", 0.131, 0.082, 0.093], ["Ge", "4c", 0.4399, 0.25, 0.9003], ["O", "4c", 0.0345, 0.25, 0.2786], ["O", "4c", 0.2462, 0.25, 0.9563], ["O", "8d", 0.0088, 0.5838, 0.2063], ["F", "8d", 0.249, 0.5534, 0.8959]], "relaxed_in": "r²SCAN", "starting_structure": "a measured one from the Crystallography Open Database"}, "values": {"infrared_active_lines": 39, "strongest_line_cm-1": 570, "its_intensity_km_per_mol": 677, "total_intensity_km_per_mol": 5557, "highest_polar_longitudinal_frequency_cm-1": 916, "lines": [{"frequency_cm-1": 139, "symmetry": "Ag", "relative_intensity": null, "raman_active": true, "kinetic_energy": "F 73%"}, {"frequency_cm-1": 145, "symmetry": "Au", "relative_intensity": null, "raman_active": false, "kinetic_energy": "Ge 40%, F 28%, O 17%"}, {"frequency_cm-1": 158, "symmetry": "B1g", "relative_intensity": null, "raman_active": true, "kinetic_energy": "F 79%"}, {"frequency_cm-1": 159, "symmetry": "B2u (∥ b)", "relative_intensity": 1, "raman_active": false, "kinetic_energy": "F 51%, Al 23%, O 21%"}, {"frequency_cm-1": 166, "symmetry": "B3u (∥ a)", "relative_intensity": 0, "raman_active": false, "kinetic_energy": "Ge 50%, O 37%"}, {"frequency_cm-1": 168, "symmetry": "B1u (∥ c)", "relative_intensity": 1, "raman_active": false, "kinetic_energy": "F 70%, O 25%"}, {"frequency_cm-1": 170, "symmetry": "Au", "relative_intensity": null, "raman_active": false, "kinetic_energy": "F 45%, Al 26%, O 20%"}, {"frequency_cm-1": 174, "symmetry": "Ag", "relative_intensity": null, "raman_active": true, "kinetic_energy": "Ge 66%, O 20%"}, {"frequency_cm-1": 177, "symmetry": "B3g", "relative_intensity": null, "raman_active": true, "kinetic_energy": "F 47%, Al 27%, O 17%"}, {"frequency_cm-1": 199, "symmetry": "B2g", "relative_intensity": null, "raman_active": true, "kinetic_energy": "Ge 49%, O 33%"}, {"frequency_cm-1": 205, "symmetry": "B3g", "relative_intensity": null, "raman_active": true, "kinetic_energy": "Ge 52%, O 21%"}, {"frequency_cm-1": 220, "symmetry": "B1g", "relative_intensity": null, "raman_active": true, "kinetic_energy": "Ge 53%, O 29%, F 17%"}, {"frequency_cm-1": 223, "symmetry": "Au", "relative_intensity": null, "raman_active": false, "kinetic_energy": "F 60%, O 18%"}, {"frequency_cm-1": 223, "symmetry": "B1u (∥ c)", "relative_intensity": 1, "raman_active": false, "kinetic_energy": "Ge 67%, O 18%"}, {"frequency_cm-1": 225, "symmetry": "Ag", "relative_intensity": null, "raman_active": true, "kinetic_energy": "Ge 51%, O 32%"}, {"frequency_cm-1": 230, "symmetry": "B2g", "relative_intensity": null, "raman_active": true, "kinetic_energy": "Ge 47%, O 35%"}, {"frequency_cm-1": 240, "symmetry": "B3u (∥ a)", "relative_intensity": 8, "raman_active": false, "kinetic_energy": "F 63%, O 20%"}, {"frequency_cm-1": 241, "symmetry": "B2g", "relative_intensity": null, "raman_active": true, "kinetic_energy": "F 32%, Ge 30%, O 29%"}, {"frequency_cm-1": 255, "symmetry": "B1g", "relative_intensity": null, "raman_active": true, "kinetic_energy": "F 66%, Al 16%"}, {"frequency_cm-1": 257, "symmetry": "B2u (∥ b)", "relative_intensity": 8, "raman_active": false, "kinetic_energy": "F 38%, Ge 28%, Al 24%"}, {"frequency_cm-1": 260, "symmetry": "B3g", "relative_intensity": null, "raman_active": true, "kinetic_energy": "F 61%, Al 23%"}, {"frequency_cm-1": 264, "symmetry": "B1u (∥ c)", "relative_intensity": 5, "raman_active": false, "kinetic_energy": "F 45%, O 34%"}, {"frequency_cm-1": 265, "symmetry": "B2g", "relative_intensity": null, "raman_active": true, "kinetic_energy": "F 59%, O 20%"}, {"frequency_cm-1": 269, "symmetry": "Ag", "relative_intensity": null, "raman_active": true, "kinetic_energy": "F 73%, O 17%"}, {"frequency_cm-1": 279, "symmetry": "Au", "relative_intensity": null, "raman_active": false, "kinetic_energy": "F 50%, Al 26%"}, {"frequency_cm-1": 284, "symmetry": "B3u (∥ a)", "relative_intensity": 4, "raman_active": false, "kinetic_energy": "F 56%, O 28%"}, {"frequency_cm-1": 289, "symmetry": "Au", "relative_intensity": null, "raman_active": false, "kinetic_energy": "Al 46%, O 38%, F 15%"}, {"frequency_cm-1": 289, "symmetry": "B1u (∥ c)", "relative_intensity": 5, "raman_active": false, "kinetic_energy": "F 53%, O 42%"}, {"frequency_cm-1": 293, "symmetry": "Ag", "relative_intensity": null, "raman_active": true, "kinetic_energy": "O 38%, F 25%, Al 21%"}, {"frequency_cm-1": 295, "symmetry": "B1g", "relative_intensity": null, "raman_active": true, "kinetic_energy": "Al 70%, F 26%"}, {"frequency_cm-1": 311, "symmetry": "B2u (∥ b)", "relative_intensity": 3, "raman_active": false, "kinetic_energy": "O 46%, Al 38%"}, {"frequency_cm-1": 312, "symmetry": "B2g", "relative_intensity": null, "raman_active": true, "kinetic_energy": "F 46%, O 45%"}, {"frequency_cm-1": 316, "symmetry": "B3g", "relative_intensity": null, "raman_active": true, "kinetic_energy": "F 48%, O 31%"}, {"frequency_cm-1": 319, "symmetry": "B3u (∥ a)", "relative_intensity": 3, "raman_active": false, "kinetic_energy": "O 53%, Ge 38%"}, {"frequency_cm-1": 322, "symmetry": "B2g", "relative_intensity": null, "raman_active": true, "kinetic_energy": "O 34%, Al 27%, F 25%"}, {"frequency_cm-1": 336, "symmetry": "Ag", "relative_intensity": null, "raman_active": true, "kinetic_energy": "O 67%, F 18%"}, {"frequency_cm-1": 346, "symmetry": "B1u (∥ c)", "relative_intensity": 1, "raman_active": false, "kinetic_energy": "O 53%, Al 30%"}, {"frequency_cm-1": 347, "symmetry": "B3u (∥ a)", "relative_intensity": 3, "raman_active": false, "kinetic_energy": "O 65%"}, {"frequency_cm-1": 349, "symmetry": "B2u (∥ b)", "relative_intensity": 2, "raman_active": false, "kinetic_energy": "F 58%, O 29%"}, {"frequency_cm-1": 355, "symmetry": "B1g", "relative_intensity": null, "raman_active": true, "kinetic_energy": "Al 51%, O 28%, F 19%"}, {"frequency_cm-1": 363, "symmetry": "B1u (∥ c)", "relative_intensity": 14, "raman_active": false, "kinetic_energy": "O 50%, Ge 33%"}, {"frequency_cm-1": 369, "symmetry": "B3g", "relative_intensity": null, "raman_active": true, "kinetic_energy": "Al 57%, O 26%, F 17%"}, {"frequency_cm-1": 372, "symmetry": "B1g", "relative_intensity": null, "raman_active": true, "kinetic_energy": "O 75%"}, {"frequency_cm-1": 392, "symmetry": "B3u (∥ a)", "relative_intensity": 17, "raman_active": false, "kinetic_energy": "Al 33%, F 32%, O 20%"}, {"frequency_cm-1": 393, "symmetry": "Ag", "relative_intensity": null, "raman_active": true, "kinetic_energy": "O 84%"}, {"frequency_cm-1": 409, "symmetry": "B1u (∥ c)", "relative_intensity": 50, "raman_active": false, "kinetic_energy": "O 49%, Al 41%"}, {"frequency_cm-1": 410, "symmetry": "Au", "relative_intensity": null, "raman_active": false, "kinetic_energy": "O 55%, Al 30%"}, {"frequency_cm-1": 412, "symmetry": "B3u (∥ a)", "relative_intensity": 33, "raman_active": false, "kinetic_energy": "O 71%, Al 17%"}, {"frequency_cm-1": 416, "symmetry": "B2u (∥ b)", "relative_intensity": 30, "raman_active": false, "kinetic_energy": "Al 45%, F 29%"}, {"frequency_cm-1": 424, "symmetry": "B2g", "relative_intensity": null, "raman_active": true, "kinetic_energy": "O 78%"}, {"frequency_cm-1": 433, "symmetry": "B3g", "relative_intensity": null, "raman_active": true, "kinetic_energy": "O 41%, Al 37%"}, {"frequency_cm-1": 434, "symmetry": "Ag", "relative_intensity": null, "raman_active": true, "kinetic_energy": "O 51%, Al 33%"}, {"frequency_cm-1": 446, "symmetry": "B2g", "relative_intensity": null, "raman_active": true, "kinetic_energy": "O 42%, Al 29%, F 20%"}, {"frequency_cm-1": 446, "symmetry": "Au", "relative_intensity": null, "raman_active": false, "kinetic_energy": "Al 43%, O 33%, F 15%"}, {"frequency_cm-1": 455, "symmetry": "B1u (∥ c)", "relative_intensity": 39, "raman_active": false, "kinetic_energy": "O 51%, Al 27%, F 18%"}, {"frequency_cm-1": 457, "symmetry": "B3g", "relative_intensity": null, "raman_active": true, "kinetic_energy": "O 63%, Al 23%"}, {"frequency_cm-1": 465, "symmetry": "B1g", "relative_intensity": null, "raman_active": true, "kinetic_energy": "O 45%, F 32%, Al 21%"}, {"frequency_cm-1": 465, "symmetry": "B3g", "relative_intensity": null, "raman_active": true, "kinetic_energy": "Al 50%, O 41%"}, {"frequency_cm-1": 467, "symmetry": "B2u (∥ b)", "relative_intensity": 0, "raman_active": false, "kinetic_energy": "Al 50%, O 38%"}, {"frequency_cm-1": 479, "symmetry": "B2g", "relative_intensity": null, "raman_active": true, "kinetic_energy": "Al 75%"}, {"frequency_cm-1": 483, "symmetry": "Au", "relative_intensity": null, "raman_active": false, "kinetic_energy": "O 45%, F 29%, Al 26%"}, {"frequency_cm-1": 483, "symmetry": "Ag", "relative_intensity": null, "raman_active": true, "kinetic_energy": "Al 40%, O 35%, F 26%"}, {"frequency_cm-1": 498, "symmetry": "B2u (∥ b)", "relative_intensity": 26, "raman_active": false, "kinetic_energy": "O 55%, Al 36%"}, {"frequency_cm-1": 508, "symmetry": "B1g", "relative_intensity": null, "raman_active": true, "kinetic_energy": "Al 70%, O 20%"}, {"frequency_cm-1": 508, "symmetry": "B3u (∥ a)", "relative_intensity": 10, "raman_active": false, "kinetic_energy": "Al 44%, O 33%, F 20%"}, {"frequency_cm-1": 522, "symmetry": "B1g", "relative_intensity": null, "raman_active": true, "kinetic_energy": "O 89%"}, {"frequency_cm-1": 523, "symmetry": "Ag", "relative_intensity": null, "raman_active": true, "kinetic_energy": "Al 80%"}, {"frequency_cm-1": 540, "symmetry": "B3u (∥ a)", "relative_intensity": 4, "raman_active": false, "kinetic_energy": "Al 76%"}, {"frequency_cm-1": 546, "symmetry": "B1u (∥ c)", "relative_intensity": 26, "raman_active": false, "kinetic_energy": "Al 54%, F 35%", "motion": "stretches Al–F"}, {"frequency_cm-1": 548, "symmetry": "B2u (∥ b)", "relative_intensity": 63, "raman_active": false, "kinetic_energy": "O 57%, Al 26%, F 16%", "motion": "stretches Al–F"}, {"frequency_cm-1": 553, "symmetry": "Au", "relative_intensity": null, "raman_active": false, "kinetic_energy": "O 70%, Al 26%"}, {"frequency_cm-1": 559, "symmetry": "B2g", "relative_intensity": null, "raman_active": true, "kinetic_energy": "O 79%, Al 18%"}, {"frequency_cm-1": 561, "symmetry": "B1u (∥ c)", "relative_intensity": 12, "raman_active": false, "kinetic_energy": "Al 51%, F 31%, O 18%", "motion": "stretches Al–F"}, {"frequency_cm-1": 566, "symmetry": "Ag", "relative_intensity": null, "raman_active": true, "kinetic_energy": "Al 51%, F 41%", "motion": "stretches Al–F"}, {"frequency_cm-1": 567, "symmetry": "B3g", "relative_intensity": null, "raman_active": true, "kinetic_energy": "O 49%, Al 25%, F 22%"}, {"frequency_cm-1": 570, "symmetry": "B3u (∥ a)", "relative_intensity": 100, "raman_active": false, "kinetic_energy": "O 37%, F 35%, Al 26%", "motion": "stretches Al–F"}, {"frequency_cm-1": 577, "symmetry": "Au", "relative_intensity": null, "raman_active": false, "kinetic_energy": "F 47%, O 31%, Al 20%", "motion": "stretches Al–F"}, {"frequency_cm-1": 579, "symmetry": "B1g", "relative_intensity": null, "raman_active": true, "kinetic_energy": "F 42%, O 41%, Al 16%", "motion": "stretches Al–F"}, {"frequency_cm-1": 582, "symmetry": "Ag", "relative_intensity": null, "raman_active": true, "kinetic_energy": "O 51%, Al 30%"}, {"frequency_cm-1": 584, "symmetry": "B2g", "relative_intensity": null, "raman_active": true, "kinetic_energy": "Al 66%, O 17%"}, {"frequency_cm-1": 595, "symmetry": "B2u (∥ b)", "relative_intensity": 65, "raman_active": false, "kinetic_energy": "O 77%, Al 18%"}, {"frequency_cm-1": 607, "symmetry": "B3g", "relative_intensity": null, "raman_active": true, "kinetic_energy": "O 82%"}, {"frequency_cm-1": 638, "symmetry": "B2g", "relative_intensity": null, "raman_active": true, "kinetic_energy": "F 59%, O 21%, Al 18%", "motion": "stretches Al–F"}, {"frequency_cm-1": 640, "symmetry": "B2u (∥ b)", "relative_intensity": 1, "raman_active": false, "kinetic_energy": "F 59%, O 38%", "motion": "stretches Al–F"}, {"frequency_cm-1": 648, "symmetry": "B3u (∥ a)", "relative_intensity": 7, "raman_active": false, "kinetic_energy": "F 39%, O 39%, Al 18%", "motion": "stretches Al–F"}, {"frequency_cm-1": 652, "symmetry": "B3g", "relative_intensity": null, "raman_active": true, "kinetic_energy": "F 48%, O 28%, Al 23%", "motion": "stretches Al–F"}, {"frequency_cm-1": 668, "symmetry": "Au", "relative_intensity": null, "raman_active": false, "kinetic_energy": "O 72%, Al 25%"}, {"frequency_cm-1": 684, "symmetry": "B1g", "relative_intensity": null, "raman_active": true, "kinetic_energy": "O 70%, Al 26%"}, {"frequency_cm-1": 686, "symmetry": "B1u (∥ c)", "relative_intensity": 24, "raman_active": false, "kinetic_energy": "O 65%, Al 28%"}, {"frequency_cm-1": 729, "symmetry": "B3u (∥ a)", "relative_intensity": 84, "raman_active": false, "kinetic_energy": "O 86%", "motion": "stretches Ge–O"}, {"frequency_cm-1": 731, "symmetry": "Ag", "relative_intensity": null, "raman_active": true, "kinetic_energy": "O 86%", "motion": "stretches Ge–O"}, {"frequency_cm-1": 737, "symmetry": "B1u (∥ c)", "relative_intensity": 76, "raman_active": false, "kinetic_energy": "O 84%", "motion": "stretches Ge–O"}, {"frequency_cm-1": 738, "symmetry": "B2u (∥ b)", "relative_intensity": 79, "raman_active": false, "kinetic_energy": "O 87%", "motion": "stretches Ge–O"}, {"frequency_cm-1": 742, "symmetry": "Au", "relative_intensity": null, "raman_active": false, "kinetic_energy": "O 86%", "motion": "stretches Ge–O"}, {"frequency_cm-1": 808, "symmetry": "B2g", "relative_intensity": null, "raman_active": true, "kinetic_energy": "O 81%", "motion": "stretches Ge–O"}, {"frequency_cm-1": 837, "symmetry": "B1u (∥ c)", "relative_intensity": 3, "raman_active": false, "kinetic_energy": "O 91%", "motion": "stretches Ge–O"}, {"frequency_cm-1": 842, "symmetry": "B3u (∥ a)", "relative_intensity": 2, "raman_active": false, "kinetic_energy": "O 78%", "motion": "stretches Ge–O"}, {"frequency_cm-1": 845, "symmetry": "Ag", "relative_intensity": null, "raman_active": true, "kinetic_energy": "O 92%", "motion": "stretches Ge–O"}, {"frequency_cm-1": 867, "symmetry": "B3g", "relative_intensity": null, "raman_active": true, "kinetic_energy": "O 87%", "motion": "stretches Ge–O"}, {"frequency_cm-1": 873, "symmetry": "B3u (∥ a)", "relative_intensity": 0, "raman_active": false, "kinetic_energy": "O 89%", "motion": "stretches Ge–O"}, {"frequency_cm-1": 875, "symmetry": "B1u (∥ c)", "relative_intensity": 11, "raman_active": false, "kinetic_energy": "O 87%", "motion": "stretches Ge–O"}, {"frequency_cm-1": 876, "symmetry": "Ag", "relative_intensity": null, "raman_active": true, "kinetic_energy": "O 99%", "motion": "stretches Ge–O"}, {"frequency_cm-1": 879, "symmetry": "B1g", "relative_intensity": null, "raman_active": true, "kinetic_energy": "O 87%", "motion": "stretches Ge–O"}, {"frequency_cm-1": 879, "symmetry": "B2g", "relative_intensity": null, "raman_active": true, "kinetic_energy": "O 91%", "motion": "stretches Ge–O"}, {"frequency_cm-1": 885, "symmetry": "B2g", "relative_intensity": null, "raman_active": true, "kinetic_energy": "O 83%", "motion": "stretches Ge–O"}]}, "ground_state": {"method": "r²SCAN", "program": "dft", "energy_above_hull_meV_per_atom": 0, "magnetic_order": "none"}, "notes_on_the_results": {"notes": ["The second strongest line, at 729 cm⁻¹, is 84% as strong as the strongest, so a small error could make them change places.", "The Born charges, as means over directions and each element's atoms, are 3.08 for Al, 3.32 for Ge, −1.81 for O and −1.13 for F. A line's dipole needn't follow from the mean Born charges, since their principal values run from −2.59 to −1.15 for O and from −1.61 to −0.84 for F."]}, "run_times": {"this_property": ["r²SCAN DFPT Γ-point phonons, permittivity and Born charges with their ground state (36 atoms, 24 k-points, further k-points of its own for the field's response): 81 s on 16 vCPUs (AMD EPYC)."]}}